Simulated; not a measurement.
{"formula": "RuSb4", "space_group": "C2/c", "property": "Mössbauer parameters", "of": {"nucleus": "99Ru"}, "method": {"name": "r²SCAN+rVV10", "program": "dft", "known_error": "In our tests its isomer shifts missed 11 measured ones by 0.06 mm/s on average, of a range of 1.9."}, "notes": ["The parameters are for atoms at rest. Velocities are for the γ ray of 89.4 keV. The coupling is eQVzz, for the excited level's tabulated quadrupole moment Q of +231 mb (Stone, IAEA, INDC(NDS)-0833, 2021).", "The isomer shift is against Ru metal, from the density at the nucleus by a straight line that is fitted to the measured shifts of 11 sites. Four of those are complex ions, which we calculated in salts of our own choice. We haven't compared this nucleus's calculated couplings with measured ones.", "Spin–orbit coupling is left out, which can move the gradients at and beside Sb. In our tests it moved some heavy elements' by next to nothing, and Bi's in Bi₂Se₃ by over half."], "caution": "The crystal's structure or ground state is in some doubt; see the notes after the results.", "structure": {"cell": {"a": 6.232, "b": 12.541, "c": 7.291, "beta": 112.83}, "sites": [["Ru", "4e", 0, 0.0788, 0.25], ["Sb", "8f", 0.2393, 0.2733, 0.8076], ["Sb", "8f", 0.2447, 0.0628, 0.6461]], "relaxed_in": "r²SCAN+rVV10", "starting_structure": "a calculated one from the Alexandria database"}, "values": {"sites": {"Ru": {"isomer_shift_mm_per_s": -0.52, "quadrupole_coupling_mm_per_s": 0.24, "Vzz_1e21_V_per_m2": 3.04, "asymmetry": 0.1, "Vzz_axis": "at 70° to its shortest bond (to Sb)"}}}, "ground_state": {"method": "r²SCAN+rVV10", "program": "dft", "energy_above_hull_meV_per_atom": 97, "magnetic_order": "none"}, "notes_on_the_results": {"notes": ["By Löwdin's projections, Ru's d orbitals hold 7.63 electrons, and dxy + dx²−y² − (dxz + dyz)/2 − dz² is +0.04, with z along the axis of Vzz. These counts move charge from anions to cations, so they compare only between sites with like neighbours, and to about 0.03 electron. A positive imbalance makes Vzz more positive, but uneven p orbitals, which aren't counted, often outweigh it.", "The remaining notes are on the crystal's structure and ground state.", "The ground state's bands, in r²SCAN+rVV10, touch or overlap only slightly, and that functional can close a real gap."]}, "run_times": {"this_property": ["r²SCAN+rVV10 single point with electric field gradients, 2 runs (10 atoms): 26 s (800 k-points) and 71 s (1,859 k-points) on 16 vCPUs (Intel Xeon).", "r²SCAN+rVV10 single point (10 atoms, 420 k-points): 34 s on 16 vCPUs (Intel Xeon).", "Together these used 35 vCPU-minutes."]}}